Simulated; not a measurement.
{"formula": "Ag6Se2S", "space_group": "C2/c", "property": "band gap", "method": {"name": "HSE06, without phonons or spin–orbit coupling, but for the values that name the coupling", "program": "dft", "known_error": "In our tests on 80 compounds of Cu or Ag, HSE06 missed the measured gap by 0.35 eV on average, and was usually too narrow."}, "structure": {"cell": {"a": 10.686, "b": 13.658, "c": 6.041, "beta": 101.99}, "sites": [["Ag", "8f", 0.1245, 0.0069, 0.4009], ["Ag", "8f", 0.1502, 0.3715, 0.5682], ["Ag", "8f", 0.1591, 0.3675, 0.0597], ["Se", "8f", 0.148, 0.1527, 0.1316], ["S", "4e", 0, 0.4352, 0.25]], "relaxed_in": "r²SCAN", "starting_structure": "a calculated one from the Alexandria database"}, "values": {"band_gap_eV": 1.38, "gap_type": "direct", "valence_top_at": "Γ", "conduction_bottom_at": "Γ", "least_direct_gap_eV": 1.38, "band_gap_with_spin_orbit_eV": 1.37}, "ground_state": {"method": "r²SCAN", "program": "dft", "energy_above_hull_meV_per_atom": 50, "band_gap_eV": 0.96, "magnetic_order": "none"}, "notes_on_the_results": {"notes": ["The gap with spin–orbit coupling is HSE06's, less the 0.01 eV that the coupling takes from the gap in r²SCAN on this structure."]}, "run_times": {"this_property": ["HSE06 single point with band energies (18 atoms, 36 k-points, bands at 2 k-points): 35 s on 32 vCPUs (AMD EPYC).", "HSE06 single point (18 atoms, 36 k-points): 35 s on 32 vCPUs (AMD EPYC).", "r²SCAN+SOC single point with band energies (18 atoms, 36 k-points, with a search for the band edges over many further k-points): 32 s on 16 vCPUs (AMD EPYC).", "Together these used 46 vCPU-minutes.", "Of these, the runs added for a study of the band edges with spin–orbit coupling (methods run: r²SCAN+SOC) used 8.5 vCPU-minutes.", "A calculation may also rest on runs that weren't added for it."]}}